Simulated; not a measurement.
{"formula": "Ca3Au3In", "space_group": "Pnma", "property": "surface energy and work function", "of": {"face": "(1 0 1)", "terminations": ["Ca, with Au2In at 0.89 Å beneath it as cut", "Ca, with Ca at 0.33 Å and Ca at 0.43 Å beneath it as cut"]}, "method": {"name": "r²SCAN on a slab", "program": "dft", "known_error": "In our r²SCAN tests, work functions were 0.2 eV too low on average and up to 0.7 (37 faces of 16 crystals), and five elements' mean surface energies within 21% of measurement; compounds' are untested."}, "notes": ["The surface stress is rough: in our test on one face of a metal, it went from 0.8 to 1.9 N/m with the mesh and the thickness.", "The cut breaks 15.0 Ca–Au (3.01 to 3.22 Å), 8.1 Ca–Ca (3.65 to 3.86 Å), 8.1 Ca–In (3.37 to 3.59 Å) and 3.5 Au–In (2.82 to 2.92 Å) bonds per nm², for the two new faces together.", "The slab's two sides differ, so its energy and stress are their means, and any pair of numbers is in the order of the terminations.", "The slab is bare and stoichiometric. A learned potential (PET-OMat) chose its cut and starting positions, from which r²SCAN relaxed it, with its middle held. A reconstruction may have been missed, and no other thickness was tried.", "The values leave out spin–orbit coupling."], "structure": {"cell": {"a": 16.658, "b": 4.577, "c": 8.961}, "sites": [["Ca", "4c", 0.0563, 0.25, 0.2495], ["Ca", "4c", 0.1333, 0.25, 0.8686], ["Ca", "4c", 0.3441, 0.25, 0.0245], ["Au", "4c", 0.0298, 0.25, 0.5845], ["Au", "4c", 0.2385, 0.25, 0.3254], ["Au", "4c", 0.452, 0.25, 0.532], ["In", "4c", 0.2923, 0.25, 0.6351]], "relaxed_in": "r²SCAN", "starting_structure": "a calculated one from the Materials Project", "slab": {"atoms": 56, "thickness_A": 15.8, "surface_cell": {"a": 4.58, "b": 18.92, "gamma": 90.0}}}, "values": {"mean_surface_energy_J_per_m2": 0.81, "work_function_eV": [3.1, 2.77], "mean_tensile_surface_stress_averaged_over_directions_N_per_m": 0.8, "outer_atoms_move_out_from_slab_middle_A": [{"Ca": -0.06}, {"Ca": -0.18}]}, "ground_state": {"method": "r²SCAN", "program": "dft", "energy_above_hull_meV_per_atom": 0, "magnetic_order": "none"}, "notes_on_the_results": {"notes": ["Another cut of this face gives 0.79 J/m², as the mean of its two sides.", "Another cut of this face gives 0.84 J/m²."]}, "run_times": {"this_property": ["The learned potential PET-OMat, first guess at the structure, which DFT may not use (28 atoms): 8 s on 4 vCPUs (AMD EPYC).", "The learned potential PET-OMat, screening and relaxations of candidate slabs, 4 runs: from 69 s (at most 112 atoms, 1 face) to 5.7 min (at most 112 atoms, 12 faces) on 16 vCPUs (AMD EPYC), summing to 10 min.", "r²SCAN relaxation in a fixed cell, 8 runs (cell with vacuum): from 58 s (28 atoms, 40 k-points, 4 steps) to 3.7 min (56 atoms, 16 k-points, 5 steps) on 16 vCPUs (AMD EPYC), summing to 16 min.", "r²SCAN single point, 11 runs: from 65 s (28 atoms, 84 k-points, cell with vacuum) to 2.5 min (56 atoms, 48 k-points, cell with vacuum) on 16 vCPUs (AMD EPYC), summing to 19 min.", "Together these used 12 vCPU-hours.", "These runs were for 8 cuts of its faces together."]}}